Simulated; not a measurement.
{"formula": "Ag6ZnAl", "space_group": "P-6m2", "property": "orbital make-up of the electronic states", "method": {"name": "r²SCAN, with Löwdin's projections of the states", "program": "our DFT code", "known_error": "In our tests on 61 crystals, our DFT code and VASP agreed within 0.05 eV on a centre and 1 point on a share nine times in ten, but another choice of orbitals often changes a share by 10 to 60% of itself, and typically moves a centre by 0.1 eV, or by 0.3 for an early metal's d and 0.7 for a metal's p."}, "notes": ["Our DFT code projects the states on free atoms' orbitals, made orthogonal by Löwdin's method, and our own script averages over energy, so counts and shares are approximate.", "A shell's centre is the mean energy of the middle 80% of its filled states, over all its element's atoms, and its marks are the means around their 10% and 90% points. Its count includes its share of the bonds, so a formally empty shell has one too.", "In our tests against measurement (in arXiv:1505.05245 and arXiv:2007.11150), r²SCAN put the d states of Zn and Cd 1.6 to 3.2 eV too high.", "Energies are from the Fermi level, and states are counted down to −12 eV, or −17 for Zn 3d and Al 3p. A shell may have gaps between its marks, so its centre is a mean and needn't be a level. Weight in a distant band can pull a mark far out, and the centre too.", "Densities of states are of both spins, and are converged to about 5%, except beside narrow peaks and in dips. Those at the Fermi level are averaged over about 0.1 eV, so beside a steep edge they take in its tail."], "caution": "Some of these results are doubtful; see the notes after them.", "values": {"filled_shells": {"Ag 4d": {"electrons_per_atom": 9.8, "centre_eV": -5.19, "lower_mark_eV": -6.5, "upper_mark_eV": -3.8}, "Zn 3d": {"electrons_per_atom": 10.0, "centre_eV": -7.79, "lower_mark_eV": -7.9, "upper_mark_eV": -7.1}, "Al 3p": {"electrons_per_atom": 2.8, "centre_eV": -3.37, "lower_mark_eV": -6.8, "upper_mark_eV": -0.5}}, "states_at_the_fermi_level_per_eV_per_atom": 0.29, "mean_states_per_eV_per_atom_in_ranges_from_the_fermi_level": {"−1.5 to 0 eV": 0.28, "−0.3 to 0 eV": 0.26, "0 to 0.3 eV": 0.28, "0 to 1.5 eV": 0.27}, "shares_at_the_fermi_level_percent": {"Al 3p": 23, "Ag 4d": 12, "the rest": 65}, "states_at_the_fermi_level_per_eV_per_atom_of_its_element": {"Ag 4d": 0.047, "Zn 3d": 0.004, "Al 3p": 0.53}}, "structure": {"cell": {"a": 5.718, "c": 4.67}, "sites": [["Ag", "3j", 0.4979, 0.5021, 0], ["Ag", "3k", 0.835, 0.165, 0.5], ["Zn", "1a", 0, 0, 0], ["Al", "1d", "1/3", "2/3", 0.5]], "relaxed_in": "r²SCAN", "starting_structure": "a calculated one from the Open Quantum Materials Database"}, "ground_state": {"method": "r²SCAN", "program": "our DFT code", "energy_above_hull_meV_per_atom": 31, "magnetic_order": "none"}, "notes_on_the_results": {"notes": ["Within 1.5 eV of the Fermi level the density of states, per eV and atom and averaged over about 0.1 eV, is highest (0.33) at −1.25 eV. Within 1.5 eV of the Fermi level it is lowest (0.22) at the upper end of that range.", "The rest of the states lies in shells that aren't named, such as most elements' outer s, or in no orbital, as between the atoms. At the Fermi level it is so large that the named shells are a poor description. Most metals' empty p shells aren't projected on, so their neighbours' counts and shares take in part of that weight."]}, "run_times": {"this_property": ["Our DFT code, r²SCAN single point with density of states (8 atoms, 392 k-points, 2,366-point k-mesh for the density of states): 68 s on 4 vCPUs (AMD EPYC)."]}}